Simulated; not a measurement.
{"formula": "AgFe3(SO4)2(OH)6", "space_group": "R-3m", "property": "dielectric response", "method": {"name": "r²SCAN+U (U = 2.5 eV on Fe) finite displacements for the vibrations and the Born charges, by forces and Berry phases, and HSE06 perturbation theory for the electronic permittivity, at 0 K, in its magnetic order and averaged over that order's domains", "program": "dft", "known_error": "In our tests of this method on magnetic insulators in which HSE06 gave a value, most of them with a U, the electronic permittivity was typically 5% from the measured one (12 crystals, whose mean errors reached 10%), and the static one typically 7% (15, many measured at room temperature, whose mean errors reached 21%), but no tested crystal was molecular or hydrogen-bonded."}, "notes": ["Perturbation theory here doesn't take r²SCAN with spin, so the electronic permittivity is HSE06's, on the same structure.", "Harmonic stretches of bonds to H lie several per cent above the real ones.", "Any group that turns in the real crystal, and would add to the static permittivity, is held here in one orientation.", "The indices and the reflectance, at normal incidence, hold well below the gap and above the vibrations, and the polarisability is by Clausius and Mossotti's relation. A single permittivity is a mean over directions, and the single index and the reflectance follow from the mean electronic permittivity. The principal indices are listed lowest first, and the birefringence is their spread.", "Tensors have x along a and y in the plane of a and b, and a Born tensor is that of the atom at its site's listed position, with a row for each direction of the field. An element's sites are numbered in the structure's order.", "The listed frequencies are harmonic, at Γ and transverse, with each degenerate set given once. Stability away from Γ wasn't calculated.", "The remaining notes are on the crystal's structure and ground state.", "In our tests on oxides, the gap in r²SCAN with a U missed measured ones by 0.5 eV on average, and was about as often too wide as too narrow.", "r²SCAN+U can choose the wrong magnetic order, or give one to a crystal that really has none."], "caution": "The crystal's structure or ground state is in some doubt; see the notes after the results.", "values": {"static_permittivity": 10.5, "electronic_permittivity": 3.29, "ionic_permittivity": 7.16, "refractive_index": 1.81, "principal_refractive_indices": [1.765, 1.839, 1.839], "birefringence": 0.074, "reflectance_below_the_gap": 0.084, "electronic_polarisability_Å3_per_formula_unit": 26.7, "static_permittivity_tensor": [[11.6, 0, 0], [0, 11.6, 0], [0, 0, 8.12]], "electronic_permittivity_tensor": [[3.38, 0, 0], [0, 3.38, 0], [0, 0, 3.12]], "born_charges_e": [{"site": "Ag", "mean": 1.45, "tensor": [[1.32, 0, 0], [0, 1.32, 0], [0, 0, 1.72]]}, {"site": "Fe", "mean": 3.73, "tensor": [[3.5, 0, 0], [0, 4.52, 0.18], [0, -0.18, 3.18]]}, {"site": "H", "mean": 0.58, "tensor": [[0.71, -0.24, -0.2], [-0.24, 0.44, 0.12], [-0.39, 0.23, 0.59]]}, {"site": "S", "mean": 4.04, "tensor": [[4.04, 0, 0], [0, 4.04, 0], [0, 0, 4.03]]}, {"site": "O1", "mean": -1.74, "tensor": [[-1.3, 0, 0], [0, -1.3, 0], [0, 0, -2.62]]}, {"site": "O2", "mean": -1.7, "tensor": [[-2.1, 0.69, -0.77], [0.69, -1.3, 0.44], [-0.59, 0.34, -1.69]]}, {"site": "O3", "mean": -1.76, "tensor": [[-1.67, -0.59, 0.09], [-0.59, -2.36, -0.05], [0.22, -0.13, -1.24]]}], "infrared_active_frequencies_cm-1": [39, 89, 125, 157, 207, 214, 237, 255, 296, 335, 434, 444, 460, 488, 593, 610, 621, 697, 999, 1021, 1084, 1142, 3525, 3566], "permittivity_that_each_adds": [2.08, 0.47, 0.16, 0.14, 0.1, 1.38, 0.22, 0.29, 0.42, 0.15, 0.12, 0.01, 0.4, 0.41, 0.23, 0.01, 0.02, 0.05, 0.01, 0.21, 0.11, 0.12, 0.03, 0.01], "other_optical_frequencies_cm-1": [104, 121, 134, 169, 172, 228, 229, 294, 357, 419, 433, 446, 488, 546, 586, 609, 652, 786, 982, 1002, 1030, 1032, 1107, 1147, 3526, 3575], "highest_polar_longitudinal_frequency_cm-1": 3588}, "measured": ["Measured: refractive index 1.8895 (argentojarosite, at 589 nm)."], "structure": {"cell": {"a": 7.374, "c": 16.433}, "sites": [["Ag", "3a", 0, 0, 0], ["Fe", "9d", 0.5, 0, 0.5], ["H", "18h", 0.1377, 0.8623, 0.5571], ["S", "6c", 0, 0, 0.3132], ["O", "6c", 0, 0, 0.4025], ["O", "18h", 0.1097, 0.8903, 0.7166], ["O", "18h", 0.1252, 0.8748, 0.1325]], "relaxed_in": "r²SCAN+U (U = 2.5 eV on Fe)", "starting_structure": "a measured one from the Crystallography Open Database"}, "ground_state": {"method": "r²SCAN+U", "program": "dft", "energy_above_hull_meV_per_atom": 0, "magnetic_order": "antiferromagnetic"}, "notes_on_the_results": {"notes": ["Of the 7.16 that the ions add to the mean permittivity, 2.08 comes from the vibration at 39 cm⁻¹ (kinetic energy 79% Ag) and 1.38 from that at 214 cm⁻¹ (61% O and 34% Fe). The polar vibrations' mean frequency, weighted by what each adds and taken over inverse squares, is 69 cm⁻¹.", "The lowest optical vibration's kinetic energy is 79% Ag, and the highest one's 94% H.", "The structure's symmetry forbids piezoelectricity.", "For comparison, the crystal was relaxed again and calculated wholly in PBEsol, with a U of 3.5 eV on Fe. Its volume there is 1.0% smaller, and its space group is C2. Its gap on the k-mesh is then 1.72 eV. That gives a mean electronic permittivity of 4.16 and a static one of 13.5, with the lowest vibration at 31 cm⁻¹. That relaxation, and any run in PBEsol with phonons or Berry phases, count in this record's times, but not in its values.", "The remaining notes are on the crystal's structure and ground state.", "A non-collinear magnetic order, of which none was calculated, is likely to be lower.", "In its magnetic order, a distortion shifts atoms by up to 0.06 Å, which is averaged out in the structure that is given."]}, "run_times": {"this_property": ["r²SCAN+U finite-difference Γ-point phonons with their ground state (52 atoms, 36 k-points, spin-polarised): 86 min on 16 vCPUs (Intel Xeon).", "r²SCAN+U single point with Berry-phase polarisation, 79 runs (52 atoms, 60 k-points, spin-polarised): 45 s to 3.3 min each on 16 vCPUs, summing to 2.6 h.", "HSE06 single point (52 atoms, 12 k-points, spin-polarised): 58 s on 16 vCPUs (Intel Xeon).", "HSE06 DFPT permittivity and Born charges with their ground state (52 atoms, 12 k-points, further k-points of its own for the field's response, spin-polarised): 24 min on 32 vCPUs (Intel Xeon).", "PBEsol+U single point (52 atoms, 24 k-points, spin-polarised): 18 s on 16 vCPUs (AMD EPYC).", "PBEsol+U relaxation, 2 runs (52 atoms, spin-polarised): 51 s (24 k-points, 10 steps) and 51 s (90 k-points, 2 steps) on 16 vCPUs (AMD EPYC).", "PBEsol+U single point with band energies, 2 runs (52 atoms, 90 k-points, spin-polarised): 73 s (bands at 26 k-points) and 77 s (bands at 51 k-points) on 16 vCPUs (AMD EPYC).", "PBEsol+U DFPT Γ-point phonons, permittivity and Born charges with their ground state (52 atoms, 36 k-points, further k-points of its own for the field's response, spin-polarised): 6.2 min on 16 vCPUs (AMD EPYC).", "PBEsol+U DFPT Γ-point phonons with their ground state (52 atoms, 120 k-points, spin-polarised): 75 min on 16 vCPUs (Intel Xeon).", "Together these used 99 vCPU-hours."]}}